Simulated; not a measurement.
{"material": "amorphous Si₇₇La₁₃K₁₀ oxide", "family": "silicate glasses and oxynitrides", "design": {"base": "Si", "second": "La", "second_percent": 13, "third": "K", "third_percent": 10, "fourth": null, "fourth_percent": 0, "nitrogen": 0}, "nominal_atomic_percent": {"K": 3.59, "La": 4.67, "O": 64.09, "Si": 27.65}, "method": "One cell of this glass, which learned potentials quenched from the melt and DFT then relaxed. One cell's values scatter about the glass's. Springs kept the hot anions from pairing. So fast a quench leaves more disorder than a real glass has, and the composition may really crystallise or unmix. VASP then calculated the cells in r²SCAN+rVV10 at one k-point, without spin. A cell counts as relaxed if no force is over 0.15 eV/Å. A learned potential proposes how the ions follow a strain or a field, and directions in which it slides are pinned. That can leave one cell's modulus a fifth too high. The moduli are Voigt's averages, an upper bound. Neighbours are counted within 1.32 times the cation's usual distance to its three nearest anions, and their means are over the cations. The mean bond length averages each kind of bond's median. The formation energy is from the elements' crystals and molecules, whose runs had their own cutoff and k-meshes, with no correction. The electrons' responses are plain r²SCAN's. The spectrum is of independent electrons on a finer mesh, with the empty bands raised by HSE06's shift. Tauc's line is fitted where α is 30,000 to 200,000 per cm, and no gap is given where it ends well below the cells' lowest transitions. The index is at 633 nm, from ε∞ in a finite field, with that spectrum's dispersion.", "check_against_measurements": {"summary": "Against measurements on dense films and bulk glasses of oxides and oxynitrides, this method's mean error, and its root-mean-square error in a change, were: density 1% low and 5% (45 cases); Young's modulus 18% low and 21% (29 cases); index 1% high and 3% (34 cases); dielectric constant κ 3% low and 37% (76 cases); Tauc gap 13% low and 23% (31 cases, and 1 with no value). Over amorphous materials of all sorts, they were 1% high and 2% for 50 bond lengths, and 1% high and 13% for 53 coordination numbers. No formation energy or thermal conductivity was compared.", "properties": {"density": {"bar": "met", "least_change_taken_as_resolved": "12%"}, "Young's modulus": {"bar": "missed, with an error in a change of 21% (23% among films), against a bar of 11% and 64% for predicting no change", "least_change_taken_as_resolved": "26%"}, "refractive index": {"bar": "missed, with an error in a change of 4.1% among films, against a bar of 3.5% and 19% for predicting no change", "least_change_taken_as_resolved": "7%"}, "dielectric constant κ": {"bar": "missed, with an error in a change of 37% (45% among films), against a bar of 15% and 90% for predicting no change", "least_change_taken_as_resolved": "45%"}, "Tauc gap": {"bar": "missed, with an error in a change of 23%, against a bar of 9% and 39% for predicting no change", "least_change_taken_as_resolved": "26%"}, "mean bond length": {"bar": "missed, with an error in a change of 2.7% among films, against a bar of 2% and 22% for predicting no change", "least_change_taken_as_resolved": "4%"}, "mean coordination number": {"bar": "missed, with an error in a change of 13% (15% among films), against a bar of 10% and 69% for predicting no change", "least_change_taken_as_resolved": "17%"}}}, "atoms_in_the_cell": {"K": 3, "La": 5, "O": 63, "Si": 27}, "density_g_per_cm3": 2.777, "youngs_modulus_gpa": 51.164, "mean_coordination": 4.629, "mean_bond_length_angstrom": 1.998, "formation_energy_ev_per_atom": -3.059, "static_dielectric_constant": 6.285, "refractive_index": 1.534, "tauc_gap_ev": 6.533, "bulk_modulus_gpa": 30.075, "shear_modulus_gpa": 21.03, "electronic_dielectric_constant": 2.326, "hse06_gap_between_levels_at_gamma_ev": 5.891, "failures": [], "structure_from_the_learned_potential": {"cubic_cell_side_angstrom": 11.571, "positions_angstrom": {"K": [[10.091, 0.129, 8.917], [3.557, 3.802, 2.358], [6.63, 6.943, 4.379]], "La": [[9.699, 10.129, 3.844], [2.148, 6.097, 5.904], [11.21, 9.285, 0.19], [3.538, 2.069, 6.382], [6.828, 2.042, 4.388]], "O": [[9.542, 5.635, 4.225], [10.791, 4.822, 8.826], [3.264, 0.189, 10.431], [3.598, 7.667, 1.581], [6.496, 11.468, 1.185], [4.388, 1.625, 3.701], [9.261, 8.186, 4.975], [3.582, 11.211, 5.17], [6.356, 3.949, 2.93], [6.47, 6.922, 10.504], [9.734, 7.082, 8.123], [0.089, 8.838, 7.511], [0.037, 6.712, 5.522], [4.976, 1.773, 0.107], [0.582, 11.224, 10.709], [8.285, 3.047, 5.773], [0.715, 10.628, 4.678], [8.818, 5.775, 10.246], [3.014, 2.83, 10.309], [4.988, 1.625, 9.038], [3.813, 7.142, 4.311], [2.109, 3.76, 4.843], [1.755, 6.406, 3.023], [1.754, 5.039, 9.895], [5.966, 9.017, 8.861], [2.865, 7.203, 10.609], [7.368, 2.344, 1.078], [2.343, 9.583, 0.069], [11.035, 3.375, 4.031], [8.402, 4.771, 7.8], [0.828, 1.608, 5.472], [3.024, 3.852, 7.795], [7.1, 0.914, 10.399], [8.275, 7.265, 0.84], [0.959, 11.267, 7.165], [2.175, 9.009, 3.294], [7.459, 2.374, 8.284], [5.413, 9.455, 6.316], [4.202, 10.918, 7.695], [2.08, 9.821, 9.054], [2.557, 9.202, 6.524], [0.187, 3.969, 6.52], [0.361, 7.366, 9.673], [11.167, 5.179, 2.178], [7.477, 11.255, 3.64], [7.233, 4.91, 0.573], [9.943, 2.581, 7.817], [2.437, 11.568, 2.853], [2.325, 6.801, 8.012], [7.319, 9.305, 11.127], [10.108, 9.204, 9.665], [6.838, 9.065, 2.212], [0.576, 7.322, 0.846], [6.751, 11.393, 8.034], [0.063, 10.421, 2.276], [10.172, 0.02, 5.716], [0.862, 2.789, 8.803], [8.936, 3.797, 2.434], [4.914, 10.605, 3.057], [5.583, 2.089, 6.171], [10.934, 7.607, 3.16], [4.769, 8.865, 11.175], [9.202, 9.698, 1.427]], "Si": [[11.244, 3.523, 7.996], [2.22, 3.685, 9.168], [6.562, 1.217, 8.882], [0.631, 3.202, 5.136], [0.175, 0.136, 5.777], [7.701, 6.202, 11.31], [3.88, 10.096, 6.285], [4.025, 1.594, 10.37], [3.344, 8.285, 0.103], [6.116, 8.512, 10.392], [0.324, 6.636, 2.229], [9.395, 5.635, 8.742], [1.822, 6.62, 9.512], [5.694, 10.189, 7.806], [7.438, 3.83, 1.771], [1.412, 9.743, 7.594], [3.864, 0.139, 3.601], [8.474, 3.199, 7.322], [10.15, 4.49, 3.239], [2.043, 10.704, 10.439], [10.817, 8.138, 8.733], [2.923, 7.586, 3.067], [6.456, 10.625, 2.572], [6.507, 1.234, 0.31], [7.933, 8.857, 0.996], [10.333, 7.043, 4.622], [1.357, 10.392, 3.188]]}}, "structure_relaxed_by_dft": {"cubic_cell_side_angstrom": 11.551, "positions_angstrom": {"K": [[10.063, 0.102, 8.864], [3.555, 3.826, 2.385], [6.652, 6.961, 4.36]], "La": [[9.681, 10.109, 3.859], [2.155, 6.085, 5.905], [11.173, 9.288, 0.191], [3.518, 2.079, 6.372], [6.802, 2.038, 4.385]], "O": [[9.528, 5.623, 4.223], [10.785, 4.811, 8.801], [3.241, 0.204, 10.396], [3.601, 7.665, 1.59], [6.485, 11.428, 1.181], [4.389, 1.622, 3.694], [9.235, 8.172, 4.99], [3.563, 11.194, 5.159], [6.353, 3.935, 2.929], [6.444, 6.898, 10.49], [9.704, 7.069, 8.096], [0.063, 8.848, 7.516], [0.034, 6.694, 5.542], [4.97, 1.76, 0.106], [0.562, 11.206, 10.662], [8.305, 3.019, 5.739], [0.712, 10.606, 4.68], [8.808, 5.761, 10.222], [3.038, 2.848, 10.269], [4.986, 1.612, 9.012], [3.835, 7.146, 4.323], [2.12, 3.754, 4.822], [1.762, 6.41, 3.048], [1.741, 5.041, 9.884], [5.955, 8.983, 8.834], [2.848, 7.203, 10.603], [7.365, 2.316, 1.086], [2.332, 9.589, 0.088], [11.028, 3.364, 4.002], [8.396, 4.743, 7.778], [0.836, 1.603, 5.463], [3.03, 3.902, 7.76], [7.091, 0.897, 10.373], [8.261, 7.235, 0.841], [0.991, 11.252, 7.161], [2.185, 9.008, 3.301], [7.468, 2.35, 8.256], [5.405, 9.437, 6.282], [4.188, 10.887, 7.681], [2.089, 9.781, 9.049], [2.545, 9.17, 6.506], [0.19, 3.966, 6.489], [0.331, 7.361, 9.676], [11.155, 5.197, 2.174], [7.439, 11.216, 3.648], [7.209, 4.879, 0.557], [9.948, 2.56, 7.796], [2.413, 0.017, 2.845], [2.286, 6.821, 8.005], [7.304, 9.279, 11.108], [10.047, 9.186, 9.666], [6.801, 9.024, 2.206], [0.613, 7.349, 0.866], [6.747, 11.358, 7.999], [0.052, 10.403, 2.275], [10.16, 0.016, 5.746], [0.895, 2.788, 8.764], [8.935, 3.795, 2.405], [4.88, 10.573, 3.043], [5.564, 2.104, 6.182], [10.921, 7.609, 3.181], [4.752, 8.865, 11.148], [9.172, 9.676, 1.445]], "Si": [[11.241, 3.513, 7.969], [2.233, 3.707, 9.139], [6.56, 1.202, 8.85], [0.639, 3.194, 5.111], [0.185, 0.134, 5.785], [7.682, 6.177, 11.284], [3.865, 10.07, 6.264], [4.026, 1.595, 10.345], [3.33, 8.287, 0.116], [6.098, 8.491, 10.372], [0.335, 6.651, 2.241], [9.384, 5.617, 8.718], [1.798, 6.627, 9.509], [5.685, 10.157, 7.781], [7.429, 3.811, 1.761], [1.413, 9.714, 7.591], [3.845, 0.141, 3.59], [8.481, 3.173, 7.293], [10.138, 4.489, 3.224], [2.031, 10.688, 10.419], [10.77, 8.131, 8.728], [2.936, 7.585, 3.081], [6.425, 10.586, 2.567], [6.502, 1.213, 0.306], [7.911, 8.826, 0.999], [10.314, 7.03, 4.638], [1.349, 10.379, 3.186]]}}, "run_times": ["melt and quench on the learned potential PET-MAD-S 1.6 (with VASP's single points, to correct its pressure), 6 runs (97 to 101 atoms): 6,607 to 11,699 s each on 4 vCPUs (AMD EPYC).", "r²SCAN+rVV10 relaxation in VASP, 6 runs (97 to 101 atoms): 301 to 1,239 s each on 16 vCPUs (AMD EPYC, Intel Xeon).", "r²SCAN response to a field in VASP, 4 runs (97 to 101 atoms): 1,589 to 2,912 s each on 16 vCPUs (AMD EPYC, Intel Xeon).", "r²SCAN+rVV10 force constants in VASP, 4 runs (97 to 101 atoms): 558 to 1,095 s each on 16 vCPUs (AMD EPYC, Intel Xeon).", "r²SCAN+rVV10 elastic constants in VASP, 6 runs (97 to 101 atoms): 804 to 1,981 s each on 16 vCPUs (AMD EPYC, Intel Xeon).", "HSE06 levels in VASP, 4 runs (97 to 101 atoms): 173 to 365 s each on 16 vCPUs (AMD EPYC, Intel Xeon).", "r²SCAN optical spectrum in VASP, 4 runs (97 to 101 atoms): 508 to 1,165 s each on 16 vCPUs (AMD EPYC, Intel Xeon).", "r²SCAN response to a field in VASP (again, by damped steps, as the Born charges had missed their sum rule) (97 atoms): 3,077 s on 16 vCPUs (AMD EPYC)."]}